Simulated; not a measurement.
{"formula": "CrAm2TaO6", "space_group": "C2/m", "property": "plasma frequency and Fermi velocity", "method": {"name": "r²SCAN+U (U = 1 eV on Cr)", "program": "The DFT code and BoltzTraP2 26.3.1", "known_error": "In our tests on 28 metals, its plasma frequencies missed the measured ones by 13% in the median and were mostly too high, most of all in the magnets Fe and FeSn, at 1.7 and 2.6 times the measured."}, "notes": ["BoltzTraP2 interpolated the bands from 1305 irreducible k-points. The sums over the Fermi surface are at 300 K, without spin–orbit coupling. The plasma frequency is Drude's, unscreened. All electrons are taken to have one mean free path λ, which isn't calculated. Correlations that make electrons heavier are left out.", "In reality an actinide's 5f bands are much changed by spin–orbit coupling and by correlation, which are left out, so these figures are only a rough guide wherever those bands reach the Fermi level.", "These figures depend on the U, and this method can leave a real Mott insulator metallic.", "These are the figures of the magnetic order that is given, and can change much with that order.", "The remaining notes are on the crystal's structure and ground state.", "Nearly all the compounds of Am from which the hull is built are copies of like elements' compounds, so a missing competing phase is likelier than usual.", "A partly filled 5f shell has several states in r²SCAN, and a calculation can end in one that is up to 0.1 eV per atom above the lowest, with another gap and another ranking of the magnetic orders. In our tests against measurement, r²SCAN bound trivalent americium too weakly, by about 0.8 eV for each Am atom, and tetravalent by 0.4. So it can make americium divalent where it really isn't.", "The ground state's moments on americium are the spins alone, without the orbital moments that spin–orbit coupling brings. In trivalent americium, the usual kind, the orbital moment cancels the spin, so americium may really have no moment.", "r²SCAN puts the filled 5f levels of americium too high and the empty ones too low, which can close a gap, and then makes its magnetic order unreliable.", "r²SCAN+U can choose the wrong magnetic order, or give one to a crystal that really has none."], "caution": "Some of these results are doubtful; see the notes after them.", "structure": {"cell": {"a": 9.639, "b": 5.553, "c": 5.616, "beta": 125.51}, "sites": [["Cr", "2a", 0, 0, 0], ["Am", "4i", 0.2513, 0, 0.7591], ["Ta", "2d", 0, 0.5, 0.5], ["O", "4i", 0.2497, 0, 0.3143], ["O", "8j", 0.0347, 0.2493, 0.7849]], "relaxed_in": "r²SCAN+U (U = 1 eV on Cr)", "starting_structure": "a guess, made by putting other elements into another crystal's structure, with its cell estimated from like compounds, by learned potentials and a fit to DFT's volumes"}, "values": {"plasma_frequency_eV": 0.44, "rms_fermi_velocity_1e5_m_per_s": 1.24, "resistivity_times_mean_free_path_1e-16_ohm_m2": 415, "lowest_plasma_frequency_eV": 0.39, "highest_plasma_frequency_eV": 0.49, "resistivity_times_mean_free_path_along_best_axis_1e-16_ohm_m2": 336, "resistivity_times_mean_free_path_along_worst_axis_1e-16_ohm_m2": 497, "spin_polarisation_of_current_percent": 100}, "ground_state": {"method": "r²SCAN+U", "program": "dft", "energy_above_hull_meV_per_atom": 31, "magnetic_order": "ferrimagnetic"}, "notes_on_the_results": {"notes": ["The plasma frequency is 0.49 eV along b, 0.43 along c and 0.39 normal to the bc plane, with a root mean square of 0.44.", "The resistivity times λ is 336 × 10⁻¹⁶ Ω m² along b, 445 at 3° from c and 497 at 3° from the normal to the bc plane, with a harmonic mean of 415.", "The mean plasma frequency is 0.44 eV for the majority spin and 0.00 eV for the minority spin, which add in squares. In these sums the two spins have 0.06 and 0.00 states per eV and atom. With one relaxation time, the current's spin polarisation is 100%, in favour of the majority spin.", "In this method it has few carriers, whose number rests on a slight overlap of the bands, so these figures are only rough.", "The remaining notes are on the crystal's structure and ground state.", "The lowest calculated mixture of competing phases rests on the fitted energy of Cr, with which that metal's compounds are usually off by 0.1 eV for each of its atoms, and seldom by over 0.3. Alloys and other metal-rich compounds of Cr are left out in r²SCAN+U, and one of them might lower the mixture.", "The crystal comes out as a metal with its U, which suits insulators: a U favours moments, and an order of charges or orbitals that would open a gap can be missed.", "Spin–orbit coupling takes the ground state's density of states at the Fermi level from 0.08 to 0.05 per eV per atom."]}, "run_times": {"this_property": ["r²SCAN+U single point with band energies, 6 runs (10 atoms, 700 k-points, spin-polarised): from 56 s (bands at 320 k-points) to 2.5 min (bands at 652 k-points) on 16 vCPUs (Intel Xeon), summing to 9.1 min.", "BoltzTraP2, band interpolation and Boltzmann transport, 3 runs (10 atoms, 16 bands): from 6 s (164 irreducible k-points) to 11 s (1,305 irreducible k-points) on 4 vCPUs (Intel Xeon), summing to 23 s.", "Together these used 2.5 vCPU-hours."]}}